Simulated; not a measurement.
{"formula": "SrFe6Ge6", "space_group": "P6/mmm", "property": "electric field gradients and quadrupole couplings", "method": {"name": "r²SCAN", "program": "dft", "known_error": "In our tests on 74 crystals, none a known magnet or with a U, 83 quadrupole couplings lay typically 10% from the measured ones, but small ones can be far off, and in four salts with nearly degenerate d orbitals Fe's Mössbauer splittings were mostly 1.6 to 3 times too large."}, "notes": ["The gradients are for atoms at rest. Vzz is the tensor's principal value of largest size. A coupling is the size of eQVzz/h, for the isotope's tabulated quadrupole moment Q (Stone, IAEA, INDC(NDS)-0833, 2021). A site's number counts its element's sites in the structure's order.", "The gradients are those of the magnetic state, whose order, uneven filling of the orbitals or slight distortion can give a site a gradient or an asymmetry that the structure's symmetry forbids. Where it makes a site's atoms differ, the largest is given. An NQR line leaves out the hyperfine field of that order, which would split it.", "The remaining notes are on the crystal's structure and ground state.", "r²SCAN puts the magnetic metals Cr, Fe and Co too low in energy beside many of their compounds, so one that has been made can seem unstable, most of all where that element is among its competing phases.", "r²SCAN can give a metal moments that are too large, or that the real one lacks, and can choose the wrong order."], "caution": "Some of these results are doubtful; see the notes after them.", "values": {"sites": {"Sr": {"Vzz_1e21_V_per_m2": -0.56, "asymmetry": 0.0, "isotope": "87Sr", "quadrupole_coupling_size_MHz": 4.14, "highest_NQR_line_MHz": 0.69}, "Fe": {"Vzz_1e21_V_per_m2": -2.85, "asymmetry": 0.95}, "Ge1": {"Vzz_1e21_V_per_m2": -10.4, "asymmetry": 0.0, "Vzz_axis": "along c", "isotope": "73Ge", "quadrupole_coupling_size_MHz": 49.1, "highest_NQR_line_MHz": 8.18}, "Ge2": {"Vzz_1e21_V_per_m2": -15.1, "asymmetry": 0.0, "Vzz_axis": "along c", "isotope": "73Ge", "quadrupole_coupling_size_MHz": 71.8, "highest_NQR_line_MHz": 12.0}, "Ge3": {"Vzz_1e21_V_per_m2": -5.56, "asymmetry": 0.0, "Vzz_axis": "along c (towards a neighbouring Ge)", "isotope": "73Ge", "quadrupole_coupling_size_MHz": 26.3, "highest_NQR_line_MHz": 4.39}}}, "structure": {"cell": {"a": 5.181, "c": 8.24}, "sites": [["Sr", "1a", 0, 0, 0], ["Fe", "6i", 0.5, 0, 0.253], ["Ge", "2c", "1/3", "2/3", 0], ["Ge", "2d", "1/3", "2/3", 0.5], ["Ge", "2e", 0, 0, 0.3501]], "relaxed_in": "r²SCAN", "starting_structure": "a guess, made by putting other elements into another crystal's structure, and relaxing or resizing it with learned potentials"}, "ground_state": {"method": "r²SCAN", "program": "dft", "energy_above_hull_meV_per_atom": 102, "magnetic_order": "antiferromagnetic"}, "notes_on_the_results": {"notes": ["By Löwdin's projections, Ge1's p orbital along the axis of Vzz holds 1.18 electrons, and the two across it 0.95 each on average; Ge2's p orbital along the axis of Vzz holds 1.18 electrons, and the two across it 0.87 each on average; Ge3's p orbital along the axis of Vzz holds 0.98 electrons, and the two across it 1.01 each on average. These counts move charge from anions to cations, so they compare only between sites with like neighbours, and to about 0.03 electron. In our tests such counts followed large changes of a gradient, but not always those of about 10%.", "At Sr and Fe, a coarser mesh of k-points may change the gradient by up to a quarter, or by 0.04 × 10²¹ V/m² where it is small.", "Where the asymmetry is near 1, Vzz's sign and axis say little."]}, "run_times": {"this_property": ["r²SCAN single point with electric field gradients, 2 runs (13 atoms, spin-polarised): 41 s (600 k-points) and 76 s (1,152 k-points) on 16 vCPUs (Intel Xeon).", "r²SCAN single point (13 atoms, 600 k-points, spin-polarised): 88 s on 16 vCPUs (Intel Xeon).", "Together these used 55 vCPU-minutes."]}}